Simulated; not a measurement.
{"formula": "LaCu7O12", "space_group": "Im-3", "property": "infrared spectrum", "method": {"name": "r²SCAN, from the harmonic vibrations at Γ and the Born charges, with those charges from Berry phases, and with the electronic permittivity in PBEsol+U (U = 7 eV on Cu)", "program": "dft", "known_error": "In our tests of r²SCAN on 200 measured infrared and Raman lines of 41 crystals, half of the frequencies were within 1.6% and nine in ten within 7%, soft ones worst, but no intensity was compared with a measurement; none of those tests was on a magnet."}, "notes": ["By symmetry, the optical modes are 2Ag + 2Eg + 4Tg, seen in Raman spectra alone; 11Tu, seen in infrared spectra alone; and 2Au + 2Eu, seen in neither.", "Only a few kinds of bond are examined in naming a mode's motion, so it may also stretch others.", "The lines are at their harmonic, transverse frequencies. Stability away from Γ wasn't calculated. Intensities are areas, averaged over directions and for a mole of the formula as it's written. A relative one has the largest as 100, and is null where symmetry forbids the line. Only the main shares of the kinetic energy are given.", "The remaining notes are on the crystal's structure and ground state.", "r²SCAN can choose the wrong magnetic order, or give one to a crystal that really has none."], "caution": "Some of these results are doubtful; see the notes after them.", "values": {"infrared_active_lines": 11, "strongest_line_cm-1": 534, "its_intensity_km_per_mol": 10854, "total_intensity_km_per_mol": 13681, "highest_polar_longitudinal_frequency_cm-1": 609, "lines": [{"frequency_cm-1": 142, "symmetry": "Tu", "relative_intensity": 3, "raman_active": false, "kinetic_energy": "La 62%, Cu 35%"}, {"frequency_cm-1": 160, "symmetry": "Tu", "relative_intensity": 0, "raman_active": false, "kinetic_energy": "Cu 80%"}, {"frequency_cm-1": 190, "symmetry": "Tu", "relative_intensity": 0, "raman_active": false, "kinetic_energy": "Cu 71%, O 29%"}, {"frequency_cm-1": 196, "symmetry": "Eu", "relative_intensity": null, "raman_active": false, "kinetic_energy": "Cu 91%"}, {"frequency_cm-1": 211, "symmetry": "Au", "relative_intensity": null, "raman_active": false, "kinetic_energy": "Cu 86%"}, {"frequency_cm-1": 251, "symmetry": "Tu", "relative_intensity": 3, "raman_active": false, "kinetic_energy": "Cu 92%"}, {"frequency_cm-1": 252, "symmetry": "Tg", "relative_intensity": null, "raman_active": true, "kinetic_energy": "O 100%"}, {"frequency_cm-1": 303, "symmetry": "Tu", "relative_intensity": 4, "raman_active": false, "kinetic_energy": "Cu 76%, O 24%"}, {"frequency_cm-1": 305, "symmetry": "Tu", "relative_intensity": 4, "raman_active": false, "kinetic_energy": "Cu 74%, O 17%"}, {"frequency_cm-1": 362, "symmetry": "Tu", "relative_intensity": 4, "raman_active": false, "kinetic_energy": "O 67%, Cu 33%"}, {"frequency_cm-1": 367, "symmetry": "Eg", "relative_intensity": null, "raman_active": true, "kinetic_energy": "O 100%"}, {"frequency_cm-1": 395, "symmetry": "Tg", "relative_intensity": null, "raman_active": true, "kinetic_energy": "O 100%", "motion": "stretches Cu–O"}, {"frequency_cm-1": 395, "symmetry": "Tu", "relative_intensity": 8, "raman_active": false, "kinetic_energy": "O 70%, Cu 30%"}, {"frequency_cm-1": 452, "symmetry": "Tg", "relative_intensity": null, "raman_active": true, "kinetic_energy": "O 100%", "motion": "stretches Cu–O"}, {"frequency_cm-1": 457, "symmetry": "Ag", "relative_intensity": null, "raman_active": true, "kinetic_energy": "O 100%"}, {"frequency_cm-1": 526, "symmetry": "Au", "relative_intensity": null, "raman_active": false, "kinetic_energy": "O 86%", "motion": "stretches Cu–O"}, {"frequency_cm-1": 534, "symmetry": "Tu", "relative_intensity": 100, "raman_active": false, "kinetic_energy": "O 83%, Cu 17%", "motion": "stretches Cu–O"}, {"frequency_cm-1": 536, "symmetry": "Tg", "relative_intensity": null, "raman_active": true, "kinetic_energy": "O 100%", "motion": "stretches Cu–O"}, {"frequency_cm-1": 537, "symmetry": "Eu", "relative_intensity": null, "raman_active": false, "kinetic_energy": "O 91%", "motion": "stretches Cu–O"}, {"frequency_cm-1": 548, "symmetry": "Ag", "relative_intensity": null, "raman_active": true, "kinetic_energy": "O 100%", "motion": "stretches Cu–O"}, {"frequency_cm-1": 585, "symmetry": "Eg", "relative_intensity": null, "raman_active": true, "kinetic_energy": "O 100%", "motion": "stretches Cu–O"}, {"frequency_cm-1": 594, "symmetry": "Tu", "relative_intensity": 0, "raman_active": false, "kinetic_energy": "O 79%, Cu 21%", "motion": "stretches Cu–O"}, {"frequency_cm-1": 609, "symmetry": "Tu", "relative_intensity": 1, "raman_active": false, "kinetic_energy": "O 87%", "motion": "stretches Cu–O"}]}, "structure": {"cell": {"a": 7.291}, "sites": [["La", "2a", 0, 0, 0], ["Cu", "6b", 0, 0.5, 0.5], ["Cu", "8c", 0.25, 0.25, 0.25], ["O", "24g", 0, 0.1723, 0.3132]], "relaxed_in": "r²SCAN", "starting_structure": "a calculated one from the Alexandria database"}, "ground_state": {"method": "r²SCAN", "program": "dft", "energy_above_hull_meV_per_atom": 4, "magnetic_order": "antiferromagnetic"}, "notes_on_the_results": {"notes": ["HSE06 gave no electronic permittivity. The response to a field didn't converge with the k-points of our usual mesh, and no finer one was run. So PBEsol stood in for HSE06, with a U of 7 eV on Cu. In our tests PBEsol+U's value was 8 to 34% above HSE06's in seven magnets, and 81% in one with a narrow gap, so it doesn't compare well with another crystal's in HSE06.", "The Born charges, as means over directions and each element's atoms, are 4.14 for La, 2.81 for Cu and −1.98 for O. A line's dipole needn't follow from the mean Born charges, since their principal values run from −0.20 to 3.79 for Cu and from −2.84 to −0.92 for O. A flat surface's strongest phonon polariton, at which the permittivity is −1, lies at 554 cm⁻¹.", "The remaining notes are on the crystal's structure and ground state.", "Without a U, the gap in r²SCAN of a compound with moments on an open d shell can be several times too narrow."]}, "run_times": {"this_property": ["r²SCAN finite-difference Γ-point phonons with their ground state (40 atoms, 5×5×5 k-mesh, spin-polarised): 40 min on 16 vCPUs (AMD EPYC).", "r²SCAN single point with Berry-phase polarisation, 9 runs (40 atoms, 5×5×5 k-mesh, spin-polarised): 1.9 to 11 min each on 16 vCPUs (AMD EPYC), summing to 77 min.", "HSE06 single point (40 atoms, 3×3×3 k-mesh, spin-polarised): 98 s on 16 vCPUs (AMD EPYC).", "HSE06 DFPT permittivity and Born charges with their ground state (40 atoms, 3×3×3 k-mesh, spin-polarised): 27 min on 32 vCPUs (AMD EPYC).", "PBEsol+U single point, 6 runs (40 atoms, 32 k-points, spin-polarised): 25 to 83 s each on 4 vCPUs (AMD EPYC), summing to 6.3 min.", "PBEsol+U single point (40 atoms, 5×5×5 k-mesh, spin-polarised): 17 s on 16 vCPUs (AMD EPYC).", "PBEsol+U search for the lowest filling of the orbitals (40 atoms, 2×2×2 k-mesh, spin-polarised, light settings): 66 s on 4 vCPUs (AMD EPYC).", "PBEsol+U single point with band energies, 3 runs (40 atoms, 5×5×5 k-mesh, spin-polarised): from 22 s (bands at 19 k-points) to 33 s (bands at 37 k-points) on 16 vCPUs (AMD EPYC), summing to 80 s.", "PBEsol+U DFPT permittivity and Born charges with their ground state (40 atoms, 5×5×5 k-mesh, 10×10×10 k-mesh for the field's response in a reduced basis, spin-polarised): 8.3 min on 32 vCPUs (AMD EPYC).", "Together these used 51 vCPU-hours."]}}